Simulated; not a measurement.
{"formula": "NaCoScCl6", "space_group": "P-31c", "property": "electric field gradients and quadrupole couplings", "method": {"name": "r²SCAN+U (U = 2.3 eV on Co)", "program": "dft", "known_error": "In our tests on 74 crystals, none a known magnet or with a U, 83 quadrupole couplings lay typically 10% from the measured ones, but small ones can be far off, and in four salts with nearly degenerate d orbitals Fe's Mössbauer splittings were mostly 1.6 to 3 times too large."}, "notes": ["The gradients are for atoms at rest. Vzz is the tensor's principal value of largest size. A coupling is the size of eQVzz/h, for the isotope's tabulated quadrupole moment Q (Stone, IAEA, INDC(NDS)-0833, 2021).", "The gradients are those of the magnetic state, whose order, uneven filling of the orbitals or slight distortion can give a site a gradient or an asymmetry that the structure's symmetry forbids. Where it makes a site's atoms differ, the largest is given. An NQR line leaves out the hyperfine field of that order, which would split it.", "The remaining notes are on the crystal's structure and ground state.", "In our tests on five chlorides and bromides, the gap in r²SCAN with a U was up to 1.5 eV too narrow.", "r²SCAN+U can choose the wrong magnetic order, or give one to a crystal that really has none."], "caution": "The crystal's structure or ground state is in some doubt; see the notes after the results.", "structure": {"cell": {"a": 6.366, "c": 12.25}, "sites": [["Na", "2b", 0, 0, 0], ["Co", "2c", "1/3", "2/3", 0.25], ["Sc", "2d", "2/3", "1/3", 0.25], ["Cl", "12i", 0.0038, 0.3593, 0.1364]], "relaxed_in": "r²SCAN+U (U = 2.3 eV on Co)", "starting_structure": "a calculated one from the Alexandria database"}, "values": {"sites": {"Na": {"Vzz_1e21_V_per_m2": -0.178, "asymmetry": 0.0, "isotope": "23Na", "quadrupole_coupling_size_MHz": 0.447, "highest_NQR_line_MHz": 0.224}, "Co": {"Vzz_1e21_V_per_m2": 8.19, "asymmetry": 0.0, "isotope": "59Co", "quadrupole_coupling_size_MHz": 83.2, "highest_NQR_line_MHz": 17.8}, "Sc": {"Vzz_1e21_V_per_m2": 0.48, "asymmetry": 0.0, "isotope": "45Sc", "quadrupole_coupling_size_MHz": 2.56, "highest_NQR_line_MHz": 0.548}, "Cl": {"Vzz_1e21_V_per_m2": -7.32, "asymmetry": 0.29, "Vzz_axis": "at 89° to its shortest bond (to Co)", "isotope": "35Cl", "quadrupole_coupling_size_MHz": 14.5, "highest_NQR_line_MHz": 7.32}}}, "ground_state": {"method": "r²SCAN+U", "program": "dft", "energy_above_hull_meV_per_atom": 3, "magnetic_order": "ferromagnetic", "kind_of_order_is_decided_in_this_method": false}, "notes_on_the_results": {"notes": ["By Löwdin's projections, Cl's p orbital along the axis of Vzz holds 1.92 electrons, and the two across it 1.82 each on average. These counts move charge from anions to cations, so they compare only between sites with like neighbours, and to about 0.03 electron. In our tests an imbalance of under 0.2 electron followed the gradient poorly.", "The remaining notes are on the crystal's structure and ground state.", "The magnetic order is undecided, since the lowest states are too close to rank with confidence.", "The electrons with a U may settle in several states, and this is the lowest that a search found in this cell."]}, "run_times": {"this_property": ["r²SCAN+U single point with electric field gradients (18 atoms, 108 k-points, spin-polarised): 20 s on 16 vCPUs (Intel Xeon).", "r²SCAN+U single point (18 atoms, 108 k-points, spin-polarised): 45 s on 16 vCPUs (Intel Xeon).", "Together these used 17 vCPU-minutes."]}}